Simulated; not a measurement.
{"formula": "Tl3PaSn2S6", "space_group": "C2/m", "property": "relaxed structure and formation energy", "method": {"name": "r²SCAN+rVV10", "program": "dft", "known_error": "On compounds of Pa to Cm in our tests, with or without rVV10, it missed over 50 measured formation enthalpies by 0.07 to 0.08 eV per atom and 147 volumes by 2.2% on average. Its competing phases and elements may have used any of our builds. Put on one zero, their energies agreed within 0.13 meV per atom in nine of ten, but about one magnetic run in fifty ended in another state."}, "notes": ["A learned potential took the relaxation's first steps, and DFT finished it. No distortion of lower symmetry was looked for, except any that an order of spins or orbitals brings, so the crystal may be unstable against one.", "The values with spin–orbit coupling rest on a further run, with no atom moved. All the others leave it out. With Pa to Cm we haven't tested the coupling's effect on the formation energy against measurement, and it can differ much between functionals and between programs.", "The hull is built from a list of measured and predicted phases of these elements, in the same method. Most of those were relaxed by a learned potential and then loosely by DFT, which in a few left the potential's cell as it was.", "In our tests the cohesive energies of Th to Cm missed by up to 1 eV per atom.", "Without spin–orbit coupling, which lowers free atoms of Tl, Pb, Bi and Po, the cohesive energy is too high.", "A label such as Tl1 counts that element's sites, in the structure's order.", "Our list of phases has no other structure of this formula, so none was compared.", "Few compounds of Pa have been made, so a missing competing phase is likelier than usual.", "Protactinium has no stable isotope, so this crystal is radioactive.", "The gap in r²SCAN+rVV10 is typically 20 to 30% too narrow, by our tests.", "With spin–orbit coupling a gap in r²SCAN+rVV10 is usually too narrow, so it needn't be nearer the real one than the gap without."], "structure": {"cell": {"a": 7.205, "b": 12.347, "c": 7.585, "beta": 107.84}, "sites": [["Tl", "2a", 0, 0, 0], ["Tl", "4g", 0, 0.3284, 0], ["Pa", "2d", 0, 0.5, 0.5], ["Sn", "4h", 0, 0.1672, 0.5], ["S", "4i", 0.2635, 0, 0.7109], ["S", "8j", 0.2201, 0.3446, 0.7]], "relaxed_in": "r²SCAN+rVV10", "before_relaxation": {"source": "a calculated one from the Alexandria database", "space_group": "C2/m", "cell": {"a": 7.274, "b": 12.509, "c": 7.7, "beta": 107.93}, "sites": [["Tl", "2a", 0, 0, 0], ["Tl", "4g", 0, 0.3305, 0], ["Pa", "2d", 0, 0.5, 0.5], ["Sn", "4h", 0, 0.1672, 0.5], ["S", "4i", 0.2639, 0, 0.7072], ["S", "8j", 0.2192, 0.346, 0.6984]]}}, "values": {"formation_energy_eV_per_atom": -0.896, "energy_above_hull_meV_per_atom": 0, "cohesive_energy_eV_per_atom": 4.17, "band_gap_eV": 1.33, "gap_is_direct": false, "least_direct_gap_eV": 1.41, "density_g_per_cm3": 6.59, "volume_Å3_per_atom": 26.76, "magnetic_order": "none", "formation_energy_with_spin_orbit_eV_per_atom": -0.86, "band_gap_with_spin_orbit_eV": 1.2, "least_direct_gap_with_spin_orbit_eV": 1.25, "dimensions_of_bonding": 3, "is_polar": false, "nearest_neighbours_Å": {"Pa–S": 2.65, "Sn–S": 2.85, "Tl–S": 3.15}, "neighbours": {"Tl1": "6 S (4 at 3.18 and 2 at 3.31 Å) [TlS₆ octahedron, angles 74 to 106°]", "Tl2": "6 S (4 at 3.15 and 2 at 3.32 Å) [TlS₆ octahedron, angles 75 to 102°]", "Pa": "6 S (4 at 2.65 and 2 at 2.67 Å) [PaS₆ octahedron]", "Sn": "6 S (2 at 2.85, 2 at 2.87 and 2 at 2.93 Å) [SnS₆ octahedron, angles 79 to 97°]", "S1": "1 Pa at 2.67 Å, 2 Sn at 2.93 Å and 3 Tl (2 at 3.15 and 1 at 3.31 Å)", "S2": "1 Pa at 2.65 Å, 2 Sn at 2.85 and 2.87 Å and 3 Tl (1 at 3.15, 1 at 3.18 and 1 at 3.32 Å)"}, "lowest_mixture_of_other_formulas": [{"formula": "Tl4PaS4", "space_group": "C2/m", "share_of_atoms": 0.375, "formation_energy_eV_per_atom": -0.97, "structure_is_by_analogy": true}, {"formula": "SnS", "space_group": "Pnma", "share_of_atoms": 0.271, "formation_energy_eV_per_atom": -0.522, "structure_is_from": "the Materials Project"}, {"formula": "Tl2SnS3", "space_group": "Pnma", "share_of_atoms": 0.188, "formation_energy_eV_per_atom": -0.519, "structure_is_from": "our own calculations"}, {"formula": "TlPa2S5", "space_group": "I4/mcm", "share_of_atoms": 0.167, "formation_energy_eV_per_atom": -1.616, "structure_is_by_analogy": true}], "energy_above_that_mixture_meV_per_atom": -24}, "notes_on_the_results": {"notes": ["Through its 6 S, each Tl shares edges with 6 Tl, 2 Pa and 4 Sn, and corners with 2 Pa and 4 Sn. Through its 6 S, Pa shares edges with 6 Tl and 6 Sn, and corners with 6 Tl. Through its 6 S, Sn shares edges with 6 Tl, 3 Pa and 3 Sn, and corners with 6 Tl.", "The formation energy is relative to hcp Tl, tetragonal Pa, grey Sn and orthorhombic S₈.", "The Tl₂SnS₃ in the mixture lies 18 meV per atom below a measured form, which is in space group C2/m (COD 1540278).", "No moments survive from a start with parallel spins.", "The band gap is indirect, from a point near k = (0.39, 0.39, 0.21) to the zone-boundary point k = (0.5, 0.5, −0.5). The least direct gap lies at a point near k = (0.41, 0.44, 0.22). Here k is in the reciprocal axes of the conventional cell."]}, "run_times": {"relaxation_and_ground_state": ["The learned potential PET-MAD, first guess at the structure, which DFT may not use (12 atoms): 13 s on 4 vCPUs (Intel Xeon).", "r²SCAN+rVV10 single point, 2 runs (12 atoms): 9 s (3×3×3 k-mesh) and 33 s (30 k-points, spin-polarised) on 4 vCPUs (Intel Xeon).", "r²SCAN+rVV10 relaxation, 2 runs (12 atoms): 12 s (135 k-points, 4 steps) and 16 s (30 k-points, 8 steps) on 16 vCPUs (Intel Xeon).", "r²SCAN+rVV10 single point with band energies, 2 runs (12 atoms, 30 k-points): 7 s (bands at 52 k-points) and 18 s (bands at 78 k-points) on 16 vCPUs (Intel Xeon).", "r²SCAN+rVV10 single point with band energies (12 atoms, 30 k-points, bands at 17 k-points): 14 s on 4 vCPUs (Intel Xeon).", "r²SCAN+rVV10+SOC single point with band energies, 2 runs (12 atoms, 3×3×3 k-mesh): 7 s (bands at 12 k-points) and 22 s (with a search for the band edges over many further k-points) on 16 vCPUs.", "Together these used 26 vCPU-minutes."]}}